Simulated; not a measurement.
{"material": "R-3c Zr₃O(10-11) on Pm-3m HoHg(110)", "family": "joints between two conductors", "design": {"substrate": "HoHg", "film": "Zr3O", "fit": 1}, "method": "One abrupt interface between two stoichiometric slabs in vacuum, at 0 K, with the film strained to the substrate. Indices are on the axes of each space group's standard setting. Each crystal was relaxed beforehand in r²SCAN+rVV10 in VASP. The learned potential PET-MAD ranked its faces and endings, and with D3 chose the arrangement, and but for magnetic metals and some other magnets set the film's thinning and inner displacements and each slab's far face, which DFT holds as they are. r²SCAN+rVV10 in our DFT code (PAW, 480 eV, dipole correction) relaxed up to 6 Å on each side of the interface, and the same atoms of each slab alone, for up to three pairs of endings. The values are those of the pair with the highest work of separation less the cost of its two cuts, which is the potential's less what the bare slabs gain in DFT.", "check_against_measurements": {"summary": "The works were compared with published values for 30 pairs. The 6 pairs of solid elements, whose values rest on estimated surface energies, were 0.27 J/m² off (root mean square), but the 24 of a metal on a carbide, nitride or boride, mostly measured as liquid drops and then raised by 28% (the median by which the solid metals' calculated surface energies exceed their liquids' measured surface tensions), were 1.3 J/m² too high on average, and their differences hardly beat predicting none (1.15 against 1.26 J/m²). The work functions of 41 faces, nearly all of elements, were 0.31 eV off, and 0.11 eV too low on average. Works between other compounds, and the distance, are unchecked. About a fifth of the library was added after this comparison: most of its magnets, ordered alloys and semimetals, every crystal of over 24 atoms, and those with Pr, Nd or a noble gas.", "properties": {"work of separation": {"bar": "missed, with an error in a change of 1.18 J/m², against a bar of 0.45 and 1.44 for predicting no change", "least_change_taken_as_resolved": "1.45 J/m²"}, "contact potential": {"bar": "missed, with an error in a change of 0.41 eV, against a bar of 0.30 and 0.82 for predicting no change", "least_change_taken_as_resolved": "0.45 eV"}}}, "known_limit": "Where our DFT code holds a lanthanide's 4f shell in the core, it uses pslibrary's PAW files with an added f projector. That projector was set by agreement with VASP, so a repeat in VASP isn't wholly independent.", "warnings": ["The 4f electrons of Ho are held in the core, as for a trivalent atom, by pslibrary's PAW files with an added f projector that was set by agreement with VASP.", "Nothing tests how far the two crystals would react in time, or whether this interface could be grown. Other faces, endings or oxygen contents can give very different values."], "caution": "Some of these results are doubtful; see the notes after them.", "substrate": {"formula": "HoHg", "space_group": "Pm-3m", "lattice_lengths_A": [3.66, 3.66, 3.66], "face": "(110)", "cells_in_the_ending": 1, "outer_planes_before_relaxing": "HoHg, HoHg at 2.6 Å", "on_the_relaxed_bare_face": "each element's outermost atom lies at a depth of 0.0 Å for Ho and 0.1 Å for Hg", "bare_work_function_eV": 3.81}, "film": {"formula": "Zr3O", "space_group": "R-3c", "lattice_lengths_A": [5.644, 5.644, 15.541], "face": "(10-11)", "cells_in_the_ending": 1, "outer_planes_before_relaxing": "Zr, Zr at 0.7 Å, O at 1.2 Å, Zr at 1.6 Å", "on_the_relaxed_bare_face": "each element's outermost atom lies at a depth of 0.0 Å for Zr and 1.0 Å for O", "note": "The lattice lengths are the unstrained crystal's, and the bare levels the strained film's.", "bare_work_function_eV": 3.26}, "fit": "3 cells of Zr₃O(10-11) on 5 of HoHg(110), with [1-10-1] along [1-11], in 94.7 Å² and 110 atoms; the film is strained by +3.9% and −0.9% in the plane and −1.4% along its normal", "values": {"work_of_separation_J_per_m2": 2.5, "shortest_distance_across_A": 2.38, "contact_potential_eV": -0.55}, "standard_errors": {"work_of_separation_J_per_m2": 0.15, "contact_potential_eV": 0.21, "shortest_distance_across_A": 0.13}, "definitions": {"work_of_separation_J_per_m2": "The energy to part the interface into two relaxed slabs, with the film still strained.", "shortest_distance_across_A": "The shortest distance between an atom of the substrate and one of the film.", "contact_potential_eV": "The film's work function less the substrate's, on the bare faces that join.", "standard_errors": "Rough allowances for tied endings, a field in a slab, charge in r²SCAN's bands or a semimetal's gap on the k-mesh. They aren't statistical, and leave out the method's own error."}, "search": ["the learned potential PET-MAD, with D3's dispersion, relaxed 30 placings of 3 pairs of endings, and has a work of separation of 2.55 J/m² for this one", "HoHg ends, before relaxing and in one cell of its face, in HoHg, HoHg at 2.6 Å", "Zr₃O ends, before relaxing and in one cell of its face, in Zr, Zr at 0.7 Å, O at 1.2 Å, Zr at 1.6 Å", "the potential has no spin, and was given Y in place of Ho"], "other_endings": ["in the same DFT with Zr₃O ending in O, Zr at 0.4 Å, Zr at 1.2 Å, Zr at 1.9 Å, which ranks 0.17 J/m² behind: contact potential −0.13 eV and work of separation 2.45 J/m², with a bare work function of 3.68 eV for Zr₃O and O–Ho nearest across (its joined cell's furthest atom, of Ho, moved 1.07 Å)", "in the same DFT with Zr₃O ending in Zr, O at 0.4 Å, Zr at 0.9 Å, Zr at 1.6 Å, which ranks 0.21 J/m² behind: contact potential −0.62 eV and work of separation 2.21 J/m², with a bare work function of 3.19 eV for Zr₃O and O–Ho nearest across (its joined cell's furthest atom, of Hg, moved 0.85 Å)", "another pair of endings ties with the first, in this ranking or in the potential's alone, so its values could have come first"], "bonding": "shortest distance across 2.38 Å (O–Ho, the film's atom first); contacts within 1.17 times their covalent radii and 0.7 Å of both atoms' shortest: O–Ho 2.1 per nm² at 2.38–2.43 Å, Zr–Hg 8.4 per nm² at 2.79–3.22 Å, Zr–Ho 7.4 per nm² at 2.98–3.70 Å", "structure": {"cell_A": [[3.66, 5.176, 0.0], [-10.98, 10.352, 0.0], [0.0, 0.0, 38.4]], "symbols": "Ho Hg Ho Hg Ho Hg Ho Hg Ho Hg Ho Hg Ho Hg Ho Hg Ho Hg Ho Hg Ho Hg Ho Hg Ho Hg Ho Hg Ho Hg Ho Hg Ho Hg Ho Hg Ho Hg Ho Hg Ho Hg Ho Hg Ho Hg Ho Hg Ho Hg Zr O Zr Zr Zr O Zr Zr Zr O Zr Zr Zr O Zr Zr Zr O Zr Zr Zr O Zr Zr Zr O Zr Zr Zr O Zr Zr Zr O Zr Zr Zr O Zr Zr Zr O Zr Zr Zr O Zr Zr Zr O Zr Zr Zr O Zr Zr Zr O Zr Zr", "substrate_atoms": 50, "positions_from_the_learned_potential_A": [[-7.32, 10.34, 7.69], [-5.49, 12.93, 7.67], [-7.32, 12.93, 10.32], [-5.49, 10.35, 10.3], [-7.32, 10.35, 12.95], [-5.49, 12.94, 12.95], [-7.27, 13.04, 15.57], [-5.37, 10.34, 15.71], [-7.5, 10.39, 17.93], [-5.34, 12.58, 18.05], [-3.66, 5.17, 7.69], [-1.83, 7.76, 7.67], [-3.66, 7.76, 10.32], [-1.83, 5.17, 10.3], [-3.66, 5.18, 12.95], [-1.83, 7.76, 12.95], [-3.86, 7.67, 15.57], [-1.76, 5.31, 15.57], [-3.4, 5.07, 18.15], [-1.94, 7.78, 17.85], [-3.66, 10.34, 7.69], [-5.49, 7.76, 7.67], [-7.32, 7.76, 10.32], [-1.83, 10.35, 10.3], [-3.66, 10.35, 12.95], [-5.49, 7.76, 12.95], [-7.3, 7.76, 15.59], [-2.1, 10.29, 15.9], [-4.3, 9.65, 19.02], [-5.85, 6.99, 18.46], [-7.32, 15.52, 7.69], [-9.15, 12.93, 7.67], [0.0, 2.58, 10.32], [-9.15, 10.35, 10.3], [0.0, 0.0, 12.95], [-9.15, 12.94, 12.95], [-0.04, 2.7, 15.61], [-9.3, 10.49, 15.54], [-7.15, 14.9, 19.1], [-9.23, 12.75, 17.97], [-0.0, 5.17, 7.69], [-1.83, 2.58, 7.67], [0.0, 7.76, 10.32], [1.83, 5.17, 10.3], [0.0, 5.18, 12.95], [-1.83, 2.59, 12.95], [0.01, 7.88, 15.5], [1.89, 5.28, 15.61], [0.23, 5.69, 18.3], [-1.41, 2.76, 18.34], [2.55, 4.19, 30.73], [-6.09, 7.27, 30.48], [-8.89, 10.36, 30.09], [-6.64, 12.51, 29.4], [-7.27, 7.8, 28.62], [-9.14, 8.97, 28.27], [-7.37, 15.25, 27.88], [-5.53, 5.38, 27.12], [-5.77, 12.88, 26.39], [-6.03, 10.62, 25.97], [-6.29, 8.38, 25.51], [-4.06, 10.69, 24.84], [-4.64, 5.99, 24.0], [-6.58, 7.14, 23.66], [-8.53, 8.25, 23.26], [-7.87, 13.96, 22.45], [-3.18, 11.11, 21.81], [-5.95, 14.05, 21.27], [-6.3, 11.71, 20.9], [-7.55, 8.62, 20.34], [-3.55, 4.19, 30.73], [-8.53, 12.45, 30.48], [-0.35, 5.19, 30.09], [-1.76, 2.15, 29.4], [1.27, 2.63, 28.62], [-0.6, 3.8, 28.27], [-2.49, 4.9, 27.88], [-7.97, 10.56, 27.12], [-0.89, 2.53, 26.39], [2.51, 5.45, 25.97], [-8.71, 13.53, 25.54], [-10.17, 10.66, 24.83], [-7.11, 11.17, 24.03], [-9.02, 12.28, 23.67], [0.03, 3.05, 23.37], [-3.01, 3.54, 22.53], [-9.3, 11.07, 21.79], [-1.05, 3.6, 21.57], [2.13, 6.48, 21.02], [0.82, 3.48, 20.43], [-5.99, 9.37, 30.73], [0.01, 7.27, 30.48], [-2.79, 10.36, 30.09], [-4.2, 7.33, 29.4], [-1.17, 7.8, 28.62], [-3.04, 8.97, 28.27], [-4.93, 10.08, 27.88], [0.57, 5.38, 27.12], [-3.33, 7.7, 26.39], [-3.59, 5.45, 25.97], [-0.21, 8.38, 25.54], [-1.64, 5.52, 24.87], [1.39, 5.95, 24.07], [-0.52, 7.1, 23.69], [-2.44, 8.25, 23.29], [-5.4, 8.84, 22.45], [-0.86, 5.83, 21.8], [-3.44, 8.96, 21.24], [-3.84, 6.66, 20.93], [-1.38, 8.65, 20.45]], "relaxed_positions_A": [[-7.32, 10.34, 7.69], [-5.49, 12.93, 7.67], [-7.32, 12.93, 10.32], [-5.49, 10.35, 10.3], [-7.32, 10.35, 12.95], [-5.49, 12.94, 12.95], [-7.27, 13.14, 15.56], [-5.37, 10.38, 15.65], [-7.48, 10.26, 17.82], [-5.41, 12.54, 17.96], [-3.66, 5.17, 7.69], [-1.83, 7.76, 7.67], [-3.66, 7.76, 10.32], [-1.83, 5.17, 10.3], [-3.66, 5.18, 12.95], [-1.83, 7.76, 12.95], [-3.91, 7.7, 15.55], [-1.81, 5.36, 15.5], [-3.44, 5.04, 18.06], [-1.95, 7.74, 17.76], [-3.66, 10.34, 7.69], [-5.49, 7.76, 7.67], [-7.32, 7.76, 10.32], [-1.83, 10.35, 10.3], [-3.66, 10.35, 12.95], [-5.49, 7.76, 12.95], [-7.33, 7.74, 15.51], [-2.14, 10.27, 15.86], [-4.26, 9.69, 19.01], [-5.82, 7.09, 18.26], [-7.32, 15.52, 7.69], [-9.15, 12.93, 7.67], [0.0, 2.58, 10.32], [-9.15, 10.35, 10.3], [0.0, 0.0, 12.95], [-9.15, 12.94, 12.95], [-0.03, 2.75, 15.63], [-9.28, 10.6, 15.46], [-7.09, 14.85, 19.15], [-9.16, 12.68, 17.95], [-0.0, 5.17, 7.69], [-1.83, 2.58, 7.67], [0.0, 7.76, 10.32], [1.83, 5.17, 10.3], [0.0, 5.18, 12.95], [-1.83, 2.59, 12.95], [-0.0, 7.89, 15.46], [1.89, 5.35, 15.53], [0.26, 5.69, 18.22], [-1.42, 2.78, 18.28], [2.58, 4.19, 30.65], [-6.06, 7.27, 30.4], [-8.86, 10.36, 30.01], [-6.61, 12.5, 29.32], [-7.24, 7.8, 28.54], [-9.11, 8.97, 28.19], [-7.34, 15.25, 27.8], [-5.5, 5.38, 27.04], [-5.74, 12.88, 26.3], [-6.0, 10.62, 25.89], [-6.26, 8.39, 25.42], [-4.05, 10.71, 24.74], [-4.63, 6.0, 23.92], [-6.56, 7.15, 23.57], [-8.51, 8.26, 23.16], [-7.86, 13.92, 22.4], [-3.17, 11.11, 21.73], [-5.96, 14.03, 21.14], [-6.33, 11.68, 20.79], [-7.57, 8.53, 20.24], [-3.52, 4.19, 30.65], [-8.5, 12.45, 30.4], [-0.32, 5.19, 30.01], [-1.73, 2.15, 29.32], [1.3, 2.63, 28.54], [-0.57, 3.8, 28.19], [-2.46, 4.9, 27.8], [-7.94, 10.55, 27.04], [-0.86, 2.52, 26.3], [2.54, 5.44, 25.89], [-8.68, 13.54, 25.46], [-10.16, 10.67, 24.74], [-7.09, 11.17, 23.96], [-9.0, 12.28, 23.59], [0.06, 3.06, 23.29], [-2.99, 3.51, 22.45], [-9.29, 11.07, 21.7], [-1.03, 3.59, 21.48], [2.11, 6.45, 20.95], [0.79, 3.45, 20.33], [-5.96, 9.37, 30.65], [0.04, 7.27, 30.4], [-2.76, 10.36, 30.01], [-4.17, 7.33, 29.32], [-1.14, 7.8, 28.54], [-3.01, 8.97, 28.19], [-4.9, 10.08, 27.8], [0.6, 5.38, 27.04], [-3.3, 7.7, 26.3], [-3.56, 5.44, 25.89], [-0.17, 8.38, 25.46], [-1.63, 5.54, 24.78], [1.4, 5.95, 23.99], [-0.51, 7.1, 23.62], [-2.42, 8.26, 23.21], [-5.4, 8.81, 22.38], [-0.86, 5.86, 21.74], [-3.43, 8.94, 21.11], [-3.89, 6.67, 20.81], [-1.38, 8.59, 20.36]], "largest_force_eV_per_A": 0.038}, "notes_on_the_results": {"warnings": ["The joined cell has rearranged, moving an atom of Ho in HoHg by 1.2 Å, and another search could end elsewhere."]}, "run_times": ["structure search with the learned potential PET-MAD and D3 (110 atoms): 254 s on 16 vCPUs (AMD EPYC).", "r²SCAN+rVV10 relaxation of a slab in our DFT code, 7 runs (50 to 110 atoms): 91 to 533 s each on 16 vCPUs (AMD EPYC, Intel Xeon).", "r²SCAN+rVV10 single point of a slab in our DFT code, 7 runs (50 to 110 atoms): 37 to 389 s each on 16 vCPUs (AMD EPYC, Intel Xeon)."]}